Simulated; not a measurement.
{"formula": "Na2BaRuF8", "space_group": "P2/m", "property": "relaxed structure and formation energy", "method": {"name": "r²SCAN", "program": "dft", "known_error": "On oxides and halides in our tests, it missed measured formation enthalpies by 0.07 eV per atom and volumes by 1% on average. Its competing phases and elements may have used any of our builds. Put on one zero, their energies agreed within 0.13 meV per atom in nine of ten, but about one magnetic run in fifty ended in another state."}, "notes": ["A learned potential took the relaxation's first steps, and DFT finished it. No distortion of lower symmetry was looked for, except any that an order of spins or orbitals brings, so the crystal may be unstable against one.", "The hull is built from a list of measured and predicted phases of these elements, in the same method. Most of those were relaxed by a learned potential and then loosely by DFT, which in a few left the potential's cell as it was.", "In our tests the cohesive energies of 22 transition metals missed by 0.4 eV per atom on average, and a compound carries its elements' errors in proportion.", "A label such as F1 counts that element's sites, in the structure's order.", "The formation energy is relative to bcc Na, bcc Ba, hcp Ru and F₂ molecules.", "Our list of phases has no other structure of this formula, so none was compared.", "Its gap is called direct or indirect in the zone of the magnetic cell, which is twice as large as the crystal's primitive cell and folds its bands.", "The calculation leaves out spin–orbit coupling, which is strong on Ru, and can change or remove the moments, and with them the order and any gap.", "r²SCAN can choose the wrong magnetic order, or give one to a crystal that really has none."], "caution": "Some of these results are doubtful; see the notes after them.", "structure": {"cell": {"a": 4.493, "b": 7.572, "c": 5.458, "beta": 90.29}, "sites": [["Na", "2i", 0, 0.2461, 0], ["Ba", "1g", 0.5, 0, 0.5], ["Ru", "1h", 0.5, 0.5, 0.5], ["F", "2m", 0.0295, 0, 0.7587], ["F", "2n", 0.171, 0.5, 0.7134], ["F", "4o", 0.3542, 0.3109, 0.2872]], "relaxed_in": "r²SCAN", "before_relaxation": {"source": "a calculated one from the Alexandria database", "space_group": "P2/m", "cell": {"a": 4.579, "b": 7.673, "c": 5.557, "beta": 90.31}, "sites": [["Na", "2i", 0, 0.2451, 0], ["Ba", "1g", 0.5, 0, 0.5], ["Ru", "1h", 0.5, 0.5, 0.5], ["F", "2m", 0.0353, 0, 0.7591], ["F", "2n", 0.1743, 0.5, 0.7147], ["F", "4o", 0.3519, 0.3102, 0.2898]]}}, "values": {"formation_energy_eV_per_atom": -2.868, "energy_above_hull_meV_per_atom": 73, "cohesive_energy_eV_per_atom": 4.33, "band_gap_eV": 0.88, "gap_is_direct": true, "least_direct_gap_eV": 0.88, "density_g_per_cm3": 3.9, "volume_Å3_per_atom": 15.47, "magnetic_order": "antiferromagnetic", "kind_of_order_is_decided_in_this_method": false, "net_moment_μB_per_formula_unit": 0.0, "dimensions_of_bonding": 3, "is_polar": false, "nearest_neighbours_Å": {"Ru–F": 1.89, "Na–F": 2.28, "Ba–F": 2.55}, "neighbours": {"Na": "6 F (2 at 2.28, 2 at 2.29 and 2 at 2.60 Å)", "Ba": "8 F (2 at 2.55, 4 at 2.70 and 2 at 2.76 Å)", "Ru": "6 F (2 at 1.89 and 4 at 1.95 Å) [RuF₆ octahedron, angles 84 to 96°]", "F1": "2 Na at 2.29 Å (109° apart) and 2 Ba at 2.55 and 2.76 Å", "F2": "1 Ru at 1.89 Å and 2 Na at 2.60 Å", "F3": "1 Ru at 1.95 Å, 1 Na at 2.28 Å and 1 Ba at 2.70 Å"}, "shortest_distances_of_other_pairs_Å": {"Na–Na": 3.73, "Ba–Ru": 3.79, "Na–Ba": 3.99}, "lowest_mixture_of_other_formulas": [{"formula": "Na2RuF6", "space_group": "P4_2/mnm", "share_of_atoms": 0.75, "formation_energy_eV_per_atom": -2.527, "structure_is_by_analogy": true}, {"formula": "BaF2", "space_group": "Fm-3m", "share_of_atoms": 0.25, "formation_energy_eV_per_atom": -4.183, "structure_is_from": "the Materials Project"}], "energy_above_that_mixture_meV_per_atom": 73}, "notes_on_the_results": {"notes": ["The lowest orders that were compared lie within 1 meV per magnetic atom of each other, so in this method the crystal would order only below about 10 K, if at all, unless other pairs of spins couple more strongly.", "Through its 6 F, Na shares edges with 2 Na and 2 Ba, and corners with 2 Ba and 4 Ru. Through its 8 F, Ba shares edges with 4 Na, 2 Ba and 2 Ru, and corners with 4 Na. Through its 6 F, Ru shares edges with 2 Ba, and corners with 8 Na.", "The magnetic order is undecided, since the lowest states are too close to rank with confidence.", "The gap depends on the order: in r²SCAN and on the same k-points, another state, with a net moment of 2.0 μB per formula unit, has a gap that is 0.07 eV narrower.", "Without a U, the gap in r²SCAN of a compound with moments on an open d shell can be several times too narrow."]}, "run_times": {"relaxation_and_ground_state": ["The learned potential PET-MAD, first guess at the structure, which DFT may not use (12 atoms): 17 s on 4 vCPUs (AMD EPYC).", "r²SCAN single point, 7 runs (12 atoms): from 14 s (72 k-points, spin-polarised, light settings) to 29 s (48 k-points, spin-polarised) on 4 vCPUs (Intel Xeon), summing to 2.7 min.", "r²SCAN single point, 11 runs (spin-polarised): from 7 s (24 atoms, 36 k-points, light settings) to 37 s (24 atoms, 120 k-points) on 16 vCPUs (Intel Xeon), summing to 3.0 min.", "r²SCAN relaxation (12 atoms, 96 k-points, spin-polarised, 7 steps): 19 s on 16 vCPUs (Intel Xeon).", "r²SCAN single point with band energies, 2 runs (24 atoms, 120 k-points, spin-polarised): 47 s (bands at 19 k-points) and 75 s (bands at 98 k-points) on 16 vCPUs (Intel Xeon).", "Together these used 97 vCPU-minutes."]}}